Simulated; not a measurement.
{"formula": "Fr2RbAsCl6", "space_group": "Fm-3m", "property": "electric field gradients and quadrupole couplings", "method": {"name": "r²SCAN+rVV10", "program": "dft", "known_error": "In our tests on 74 crystals, 83 quadrupole couplings of various elements lay typically 10% from the measured ones, and within 25% four times in five, though small ones can be far off."}, "notes": ["The gradients are for atoms at rest. Vzz is the tensor's principal value of largest size. A coupling is the size of eQVzz/h, for the isotope's tabulated quadrupole moment Q (Stone, IAEA, INDC(NDS)-0833, 2021).", "The values leave out spin–orbit coupling.", "The remaining notes are on the crystal's structure and ground state.", "Nearly all the compounds of Fr from which the hull is built are copies of like elements' compounds, so a missing competing phase is likelier than usual.", "The gap of a halide in r²SCAN+rVV10 is typically 25 to 35% too narrow, by our tests."], "values": {"sites": {"Fr": {"Vzz_1e21_V_per_m2": 0.0}, "Rb": {"Vzz_1e21_V_per_m2": 0.0}, "As": {"Vzz_1e21_V_per_m2": 0.0}, "Cl": {"Vzz_1e21_V_per_m2": 12.1, "asymmetry": 0.0, "Vzz_axis": "along ⟨100⟩ (towards a neighbouring As)", "isotope": "35Cl", "quadrupole_coupling_size_MHz": 23.9, "highest_NQR_line_MHz": 12.0}}}, "structure": {"cell": {"a": 11.063}, "sites": [["Fr", "8c", 0.25, 0.25, 0.25], ["Rb", "4a", 0, 0, 0], ["As", "4b", 0.5, 0.5, 0.5], ["Cl", "24e", 0.2751, 0, 0]], "relaxed_in": "r²SCAN+rVV10", "starting_structure": "a guess, made by putting other elements into another crystal's structure, with its cell estimated from like compounds, by learned potentials and a fit to DFT's volumes"}, "ground_state": {"method": "r²SCAN+rVV10", "program": "dft", "energy_above_hull_meV_per_atom": 39, "magnetic_order": "none"}, "notes_on_the_results": {"notes": ["Among the atoms of Cl, Vzz lies along 3 different directions.", "By Löwdin's projections, Cl's p orbital along the axis of Vzz holds 1.68 electrons, and the two across it 1.95 each on average. These counts move charge from anions to cations, so they compare only between sites with like neighbours, and to about 0.03 electron. In our tests such counts followed large changes of a gradient, but not always those of about 10%."]}, "run_times": {"this_property": ["r²SCAN+rVV10 single point with electric field gradients (10 atoms, 5×5×5 k-mesh): 27 s on 4 vCPUs (Intel Xeon).", "r²SCAN+rVV10 single point (10 atoms, 5×5×5 k-mesh): 39 s on 4 vCPUs (Intel Xeon).", "Together these used 4.4 vCPU-minutes."]}}